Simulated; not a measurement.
{"formula": "LiOsF6", "space_group": "R-3", "property": "lattice thermal conductivity", "of": {"temperature_K": 600}, "method": {"name": "the phonons' Boltzmann equation with three-phonon, four-phonon and isotope scattering but none by spins, and wave-like tunnelling between branches, on forces from r²SCAN", "program": "The DFT code, phono3py 4.13 and FourPhonon 1.3, with our own scripts for the force constants", "known_error": "In our tests near 300 K, some in PBEsol, crystals that were too anharmonic for this method or had imaginary modes came out at 0.3 to 4 times the measured value."}, "notes": ["The crystal is taken as perfectly ordered, and any mixing of its elements on one kind of site, as in a solid solution, would usually lower the conductivity, and greatly if their masses differ widely.", "Wavevectors q are in the reciprocal axes of the conventional cell.", "The values leave out spin–orbit coupling.", "The remaining notes are on the crystal's structure and ground state.", "With spin–orbit coupling a gap in r²SCAN is usually too narrow, so it needn't be nearer the real one than the gap without.", "The magnetic orders were compared without spin–orbit coupling, which is strong on Os, and can change which is lowest.", "r²SCAN can choose the wrong magnetic order, or give one to a crystal that really has none."], "caution": "Some of these results are doubtful; see the notes after them.", "structure": {"cell": {"a": 5.052, "c": 13.583}, "sites": [["Li", "3a", 0, 0, 0], ["Os", "3b", 0, 0, 0.5], ["F", "18f", 0.0117, 0.3822, 0.2471]], "relaxed_in": "r²SCAN", "starting_structure": "a calculated one from the Materials Project"}, "values": {"conductivity_W_per_m_K": null}, "ground_state": {"method": "r²SCAN", "program": "dft", "energy_above_hull_meV_per_atom": 0, "magnetic_order": "antiferromagnetic"}, "notes_on_the_results": {"notes": ["The conductivity isn't settled, since at 600 K the calculated widths of its phonons are on average 19.5% of their frequencies, counting none as over 100%, and we trust this perturbation theory only up to 8%. Without four-phonon scattering, whose calculated rates are unsure once they are so high, the mean width would be 9.5%. The fitted force constants give no imaginary phonon.", "The solution itself came to 0.96 W/(m K), as a mean over directions. That and the figures below may be far off, and count as no values. In our tests, crystals that were too anharmonic mostly came out at 0.4 to 0.9 times their measured conductivities, but CuI at 4 times. The force constants were fitted to the forces in 84 randomly displaced supercells, with Born charges found by perturbation theory with PBEsol+U, on the crystal as relaxed in that, with a U of 2.5 eV on Os.", "By direction, the solution came to 0.92 W/(m K) in the plane of a and b, and 1.03 along c.", "The forces are those of the antiferromagnetic state that was calculated, at 0 K. Its spins then have less symmetry than the crystal, so the fit averages the force constants over their domains, and misses the harmonic forces by 0.6%. Heat that the spins carry is left out, and so is their scattering of phonons. That scattering would lower the lattice's part, above all where the spins are disordered. In our test at 300 K, MnF₂, MnO and MnTe, and NiO and Fe₂O₃ with a U, came out at 0.7 to 1.4 times their measured conductivities, but Cr₂O₃ at 3.4 times.", "The heat capacity is 3.11 MJ/(m³ K). In displacements as large as classical thermal motion's, the cubic forces are 25% of the harmonic ones. The strongest bonds set that figure, which says little of a loosely held atom. Over all the modes, most of which carry little heat, the phonons' widths are on average 19.5% of their frequencies, and would be 9.5% without four-phonon scattering. Four-phonon collisions make 28% of the scattering of those that carry the heat.", "Half of the heat is carried by phonons below 39 cm⁻¹, and nine tenths below 229, in a spectrum that reaches 697 and whose widest gap runs from 398 to 600. Half is carried by free paths of over 5.2 nm, in modes that hold 1.1% of the heat capacity. Half is carried by phonons that are faster than 1.8 km/s, and half by those that live longer than 2.7 ps. These medians follow whichever modes still carry the heat, so more scattering can raise them.", "By frequency, in steps of 50 cm⁻¹ from zero, the shares of the heat are 65, 21, 2, 0, 5, 2, 0 and 0%, with 5% above 400. By branch, counted from the lowest at each wavevector, the first 6 carry 35, 29, 23, 0, 0 and 1%, and the other 18 together 12%.", "These are the 8 modes with the largest shares of the heat on this mesh of 1,089 wavevectors, each with its number of equivalent wavevectors, its frequency, speed and lifetime, and their joint share: branch 2 at q = (1/11, 0, 0), ×6, 14 cm⁻¹, 2.5 km/s, 14 ps, 5.5%; branch 3 at q = (0, 0, 1/3), ×2, 27 cm⁻¹, 3.2 km/s, 10 ps, 3.1%; branch 3 at q = (1/11, 0, 0), ×6, 20 cm⁻¹, 3.1 km/s, 4.9 ps, 2.9%; branch 1 at q = (1/11, 0, 0), ×6, 14 cm⁻¹, 2.1 km/s, 10 ps, 2.8%; branch 1 at q = (1/11, 0, 1/3), ×6, 17 cm⁻¹, 1.6 km/s, 14 ps, 2.4%; branch 3 at q = (1/11, 0, 1/3), ×6, 34 cm⁻¹, 3.0 km/s, 4.1 ps, 2.4%; branch 2 at q = (0, 1/11, 1/3), ×6, 19 cm⁻¹, 2.0 km/s, 7.7 ps, 2.0%; branch 1 at q = (0, 1/11, 1/3), ×6, 18 cm⁻¹, 1.7 km/s, 9.6 ps, 1.8%. The modes nearest Γ also stand for the longer waves that the mesh misses, so their shares, and those of the lowest frequencies, depend on the mesh. The four-phonon rates are sampled at random, so the lifetime and share of a mode that is scattered mostly that way can be far off.", "It would be 37% higher without four-phonon scattering, the same with one isotope of each element, and the same by relaxation times. Tunnelling between modes gives 38% of it, or 0.36 W/(m K), which is left out of the shares of the heat above. Our own correction for the longest sound waves, which phono3py's mesh samples poorly, gives 7% of the conductivity. In grains of 100 nm, whose walls scatter every phonon, it is 0.90 W/(m K), or 94% as much. That includes 0.36 W/(m K) of tunnelling, which was calculated again with the walls' scattering added to the modes' widths. Of the heat in those grains, tunnelling aside, half is carried below 41 cm⁻¹ and nine tenths below 234, and the lowest three branches carry 85%. With tunnelling, the conductivity within such a grain is 0.87 W/(m K) along a, 0.87 along b and 0.96 along c. Tunnelling isn't calculated again for the mean values without four-phonon scattering and with one isotope of each element, but is held at 0.36 W/(m K).", "By the fitted force constants, the lowest optical mode at Γ is 102 cm⁻¹, with 100% of its kinetic energy on F; and the lowest mode of the waves that double the cell, at q = (0, 1/2, 1), is 55 cm⁻¹, moving the atoms mostly perpendicular to c, with 66% of its kinetic energy on Os and 32% on F. A mode can be low because its atoms are heavy, so these shares needn't show which atom is held most loosely.", "At 600 K its phonons are strongly damped. Heat then also shifts their frequencies, which is left out, and can change the value by a third or more.", "A separate calculation of its harmonic spectrum, by frozen waves, found no imaginary mode at its own wavevectors.", "The remaining notes are on the crystal's structure and ground state.", "Without a U, the gap in r²SCAN of a compound with moments on an open d shell can be several times too narrow."]}, "run_times": {"this_property": ["Drawing of randomly displaced supercells: 2 s on 4 vCPUs (Intel Xeon).", "r²SCAN single point, 88 runs (spin-polarised): from 6 s (48 atoms, 6 k-points) to 32 s (80 atoms, 2×2×2 k-mesh) on 16 vCPUs (AMD EPYC), summing to 23 min.", "PBEsol+U single point (16 atoms, 54 k-points, spin-polarised): 11 s on 4 vCPUs (AMD EPYC).", "PBEsol+U single point (16 atoms, 192 k-points, spin-polarised): 15 s on 16 vCPUs (AMD EPYC).", "PBEsol+U relaxation (16 atoms, 54 k-points, spin-polarised, 7 steps): 10 s on 16 vCPUs (AMD EPYC).", "PBEsol+U single point with band energies, 2 runs (16 atoms, 192 k-points, spin-polarised): 20 s (bands at 156 k-points) and 20 s (bands at 69 k-points) on 16 vCPUs (AMD EPYC).", "PBEsol+U DFPT permittivity and Born charges with their ground state (16 atoms, 72 k-points, further k-points of its own for the field's response, spin-polarised): 24 s on 16 vCPUs (AMD EPYC).", "phono3py and FourPhonon, phonon Boltzmann transport with three-phonon scattering and randomly sampled four-phonon processes, after a fit of force constants to given forces (8 atoms, 1,089 three-phonon q-points): 3.4 min on 16 vCPUs (AMD EPYC).", "Together these used 7.4 vCPU-hours."]}}